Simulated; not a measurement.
{"material": "amorphous SiO₂/largely crystalline HfO₂ with an oxide layer of Ti", "family": "dipole layers between amorphous silica and largely crystalline hafnia", "design": {"dopant": "Ti", "codopant": null, "share": 50}, "added_cations_1e14_per_cm2": {"Ti": 7.26}, "method": "Learned potentials made this structure. NEP89 quenched the two films, and PET-MAD relaxed them, and then, with every mass set to 25 u, melted the middle of the stack at 5000 K, held it at 3200 K for 4.5 ps, cooled it to 1400 K in 9 ps and then to 100 K, and relaxed it. r²SCAN at 500 eV (PAW, Γ point, dipole correction) then relaxed it for up to 12 steps, towards 0.12 eV/Å. Atoms tagged 0 stayed where the potentials put them, and those tagged 2 moved as one body. The undoped stacks' and crystalline oxides' values were calculated beforehand in the DFT code, with the same PAW files. A threshold shift is the vacuum step of a blank, which is the same stack with a layer of HfO₂, less this stack's.", "check_against_measurements": "This method missed its check: for six elements, differences between mean shifts were 0.32 V off, where 0.25 was allowed and predicting no change gives 0.44. That supports a large change's direction, and not its size. The other quantities are unchecked. Measured with Ti alone, in other stacks: about +0.25 V for 1 nm of its oxide (Maeng et al., Applied Physics Letters 96, 082905, 2010).", "limits": "There is no silicon channel, gate metal or fixed charge, and the layer was put at the interface by hand. The potentials have no explicit long-range electrostatics. PET-MAD's energies favour large dipoles more than r²SCAN's do, so it probably exaggerates differences between layers. The slab's free faces can set its gap. The melt's height is fixed by an assumed volume for each oxide, which the added thickness mostly repeats.", "note": "This is one small glass. Its step scatters from glass to glass by 0.6 to 1.2 V, depending on the layer, so only the mean of many is a prediction. A state's shares are as the DFT code divides it among the atoms, and another division would give other shares.", "zero_of_the_shifts": "The blank only adds HfO₂ to HfO₂, which should shift nothing, yet its vacuum step lies 0.26 ± 0.05 V from that of the stack with no layer, for an unknown cause. So the zero of these shifts is unsure by about that much, and those from the blank were mostly more negative than the measured ones. This layer's mean shift is negative from the blank and positive from the stack with no layer, so the calculation doesn't show which way it moves a threshold.", "threshold_shift_of_all_cells_V": {"mean": -0.029, "standard_error": 0.062, "cells": 127, "mean_from_the_stack_with_no_layer": 0.234}, "r2SCAN": {"vacuum_step_hafnia_less_silica_eV": -1.862, "slab_gap_eV": 2.955, "highest_filled_state_shares": {"O": 0.94, "Si": 0.0, "Hf": 0.04, "Ti": 0.01}, "lowest_empty_state_shares": {"O": 0.23, "Si": 0.0, "Hf": 0.02, "Ti": 0.75}, "threshold_shift_V": 0.244, "largest_force_left_eV_per_angstrom": 0.342, "dopants": {"Ti": {"effective_coordination_number": 4.63, "oxygen_bond_angstrom": 1.901, "share_of_its_oxygens_on_Si": 0.23, "share_of_its_oxygens_on_Hf": 0.74}}, "Si_O_Si_bridges": 45, "oxygens_on_one_Si": 7, "O_O_bonds": 0}, "structure_from_the_learned_potentials": {"cell_angstrom": [10.5, 10.5, 29.0], "elements": "O O O O O O Si Si O Si Si O Si Si O O O Si O O O O O Si O Si O O O O O O Si O O Si Si Si O Si O O O O Si O O O Si O O Si Si Si O Si O O O Si O Si O O O Si O O O Si O O O Hf O Hf O O Hf O O O O O Hf Hf O O O O O O Hf O Hf O O O O Hf O O O O O O Hf Hf Hf Hf O O Hf O O O Hf Hf O O O Hf O O O Hf Hf Hf O Hf O O O Hf Hf O O Hf O O O O O Hf O O O O Ti O O O Ti O Ti O O Ti O O O O O Ti Ti Ti Ti O", "tags": "010010110101110000001111100001100101110110010101000011100010001111111111211221122212122212112112111122211112121122222122212122222121121112112111111111111111111111111111", "positions_angstrom": [[6.141, 8.973, 7.392], [0.565, 3.752, 12.837], [9.391, 1.949, 9.152], [10.166, 5.298, 6.346], [0.903, 7.634, 9.855], [6.963, 2.756, 8.505], [8.348, 3.195, 9.265], [0.64, 0.032, 13.373], [1.742, 6.793, 5.574], [4.364, 8.728, 10.582], [8.683, 5.002, 6.952], [8.772, 0.191, 11.242], [8.304, 5.273, 11.086], [3.699, 2.828, 14.845], [5.403, 3.307, 6.547], [3.148, 7.397, 7.751], [1.824, 9.548, 8.075], [3.17, 6.574, 6.346], [3.683, 3.306, 8.525], [4.172, 9.455, 9.141], [5.376, 9.409, 11.64], [6.84, 0.337, 13.138], [9.815, 5.776, 10.741], [3.078, 3.991, 9.963], [4.828, 7.221, 10.293], [0.199, 6.823, 6.096], [8.494, 9.266, 6.668], [4.538, 7.1, 5.618], [6.724, 8.22, 5.097], [2.418, 2.892, 10.94], [2.857, 2.765, 13.501], [7.877, 6.436, 6.731], [0.592, 8.653, 8.662], [1.859, 5.117, 9.81], [10.077, 9.801, 9.146], [9.021, 0.391, 9.653], [0.883, 6.19, 10.585], [6.093, 9.31, 13.112], [7.638, 0.006, 8.906], [4.357, 7.966, 14.502], [3.355, 1.649, 15.925], [3.407, 5.007, 6.598], [8.854, 4.558, 8.526], [1.524, 6.573, 12.04], [5.357, 8.448, 6.035], [5.255, 2.42, 14.539], [4.016, 9.436, 6.377], [3.588, 4.306, 15.56], [8.147, 7.855, 5.886], [7.968, 3.675, 6.267], [6.979, 1.038, 6.559], [7.304, 10.127, 7.38], [1.699, 2.671, 12.388], [5.419, 5.774, 9.98], [7.728, 8.694, 13.02], [4.506, 4.257, 7.513], [0.11, 7.644, 7.498], [5.345, 5.358, 8.427], [5.01, 9.567, 14.514], [3.329, 9.028, 7.826], [9.567, 7.525, 5.118], [6.842, 2.643, 6.895], [8.22, 3.659, 10.811], [1.609, 0.173, 14.637], [2.914, 8.743, 11.275], [8.32, 10.279, 12.75], [4.394, 4.693, 10.676], [0.777, 9.053, 12.705], [7.0, 5.852, 10.299], [2.023, 8.071, 12.428], [5.647, 7.572, 13.524], [9.549, 0.143, 13.718], [10.378, 3.573, 23.901], [4.798, 9.512, 18.863], [10.322, 7.753, 20.094], [10.376, 10.263, 22.376], [5.126, 9.145, 22.089], [7.108, 5.38, 20.157], [5.102, 6.04, 19.481], [5.126, 6.423, 21.889], [5.127, 3.893, 22.079], [6.874, 3.574, 23.899], [0.408, 2.66, 19.61], [8.626, 9.148, 22.083], [4.961, 2.062, 19.961], [6.876, 5.012, 22.37], [10.379, 6.379, 23.841], [10.374, 1.13, 23.853], [7.025, 2.416, 20.056], [1.625, 9.143, 22.084], [0.187, 5.178, 20.316], [3.1, 5.369, 20.23], [1.625, 7.671, 23.473], [3.612, 0.156, 20.205], [5.246, 0.779, 16.169], [8.627, 3.898, 22.087], [1.079, 1.175, 17.7], [1.679, 9.334, 19.248], [5.24, 3.946, 19.295], [2.265, 5.788, 16.597], [5.134, 1.172, 21.892], [8.626, 6.426, 21.887], [3.373, 8.819, 23.903], [6.596, 10.305, 20.191], [6.042, 9.589, 17.094], [2.933, 2.602, 19.865], [7.182, 3.695, 18.44], [1.626, 2.424, 23.478], [9.034, 6.202, 19.78], [5.126, 7.672, 23.476], [0.752, 9.203, 16.629], [8.984, 7.221, 17.934], [10.378, 5.01, 22.37], [3.377, 6.377, 23.845], [1.631, 6.42, 21.887], [10.374, 8.821, 23.9], [3.376, 10.258, 22.375], [10.385, 8.894, 18.366], [6.875, 6.38, 23.844], [6.876, 8.822, 23.902], [8.627, 1.178, 21.892], [1.628, 0.886, 19.696], [1.628, 3.891, 22.083], [7.156, 1.314, 15.802], [3.377, 3.571, 23.9], [3.377, 5.009, 22.37], [8.625, 7.676, 23.472], [5.128, 2.426, 23.474], [3.379, 1.129, 23.844], [8.289, 0.797, 19.711], [1.622, 1.171, 21.895], [6.227, 7.842, 18.911], [3.866, 7.838, 19.679], [6.876, 10.264, 22.377], [10.269, 2.966, 17.505], [10.21, 0.072, 20.155], [9.102, 4.725, 18.372], [8.627, 2.425, 23.478], [1.054, 1.186, 12.31], [8.602, 2.041, 18.175], [6.881, 1.131, 23.852], [0.17, 2.816, 15.57], [5.868, 3.405, 16.796], [1.918, 7.338, 19.946], [6.407, 5.249, 14.872], [3.55, 9.879, 17.159], [7.449, 7.486, 15.921], [8.526, 9.74, 18.237], [8.37, 5.8, 16.646], [2.932, 7.998, 13.762], [5.165, 1.142, 18.228], [7.963, 5.761, 12.584], [7.316, 8.424, 17.533], [8.481, 3.274, 13.949], [7.128, 2.946, 15.087], [0.879, 5.35, 15.347], [6.673, 5.636, 17.602], [5.219, 5.09, 16.353], [4.12, 6.963, 15.721], [4.092, 5.675, 17.764], [1.447, 6.917, 18.07], [8.996, 5.876, 14.898], [8.328, 3.872, 16.416], [1.688, 3.99, 19.664], [7.43, 6.598, 14.06], [1.952, 0.04, 16.424], [10.152, 4.091, 14.408], [1.506, 4.225, 17.85]]}, "structure_after_r2SCAN": {"cell_angstrom": [10.5, 10.5, 29.0], "elements": "O O O O O O Si Si O Si Si O Si Si O O O Si O O O O O Si O Si O O O O O O Si O O Si Si Si O Si O O O O Si O O O Si O O Si Si Si O Si O O O Si O Si O O O Si O O O Si O O O Hf O Hf O O Hf O O O O O Hf Hf O O O O O O Hf O Hf O O O O Hf O O O O O O Hf Hf Hf Hf O O Hf O O O Hf Hf O O O Hf O O O Hf Hf Hf O Hf O O O Hf Hf O O Hf O O O O O Hf O O O O Ti O O O Ti O Ti O O Ti O O O O O Ti Ti Ti Ti O", "tags": "010010110101110000001111100001100101110110010101000011100010001111111111211221122212122212112112111122211112121122222122212122222121121112112111111111111111111111111111", "positions_angstrom": [[6.141, 8.973, 7.392], [0.866, 3.788, 12.925], [9.391, 1.949, 9.152], [10.166, 5.298, 6.346], [0.941, 7.637, 9.851], [6.963, 2.756, 8.505], [8.35, 3.189, 9.257], [0.828, 0.028, 13.441], [1.742, 6.793, 5.574], [4.442, 8.734, 10.567], [8.683, 5.002, 6.952], [8.852, 0.222, 11.246], [8.376, 5.268, 11.02], [4.078, 2.792, 14.854], [5.403, 3.307, 6.547], [3.148, 7.397, 7.751], [1.824, 9.548, 8.075], [3.17, 6.574, 6.346], [3.683, 3.306, 8.525], [4.172, 9.455, 9.141], [5.496, 9.394, 11.612], [6.999, 0.278, 13.183], [9.905, 5.726, 10.701], [3.166, 3.992, 9.984], [4.9, 7.227, 10.283], [0.199, 6.823, 6.096], [8.494, 9.266, 6.668], [4.538, 7.1, 5.618], [6.724, 8.22, 5.097], [2.578, 2.886, 10.99], [3.195, 2.739, 13.526], [7.877, 6.436, 6.731], [0.592, 8.653, 8.662], [1.952, 5.116, 9.828], [10.077, 9.801, 9.146], [9.031, 0.396, 9.647], [0.958, 6.187, 10.574], [6.257, 9.258, 13.058], [7.638, 0.006, 8.906], [4.527, 7.925, 14.458], [3.767, 1.559, 15.883], [3.407, 5.007, 6.598], [8.854, 4.558, 8.526], [1.596, 6.583, 12.028], [5.357, 8.448, 6.035], [5.643, 2.393, 14.54], [4.016, 9.436, 6.377], [3.997, 4.256, 15.592], [8.147, 7.855, 5.886], [7.968, 3.675, 6.267], [6.979, 1.038, 6.559], [7.304, 10.127, 7.38], [1.962, 2.665, 12.476], [5.487, 5.779, 9.971], [7.921, 8.666, 12.946], [4.506, 4.257, 7.513], [0.11, 7.644, 7.498], [5.345, 5.358, 8.427], [5.155, 9.53, 14.48], [3.329, 9.028, 7.826], [9.567, 7.525, 5.118], [6.842, 2.643, 6.895], [8.232, 3.654, 10.8], [1.836, 0.132, 14.676], [2.999, 8.759, 11.266], [8.491, 10.263, 12.758], [4.49, 4.69, 10.689], [0.926, 9.052, 12.764], [7.079, 5.872, 10.238], [2.142, 8.059, 12.419], [5.858, 7.57, 13.516], [9.718, 0.124, 13.734], [10.985, 3.555, 23.844], [5.433, 9.45, 18.856], [10.9, 7.729, 20.091], [10.983, 10.245, 22.319], [5.734, 9.127, 22.032], [7.694, 5.347, 20.097], [5.681, 6.0, 19.447], [5.733, 6.405, 21.832], [5.734, 3.876, 22.022], [7.482, 3.556, 23.842], [1.022, 2.626, 19.601], [9.233, 9.13, 22.026], [5.586, 2.003, 19.872], [7.483, 4.994, 22.312], [10.986, 6.361, 23.784], [10.981, 1.112, 23.796], [7.622, 2.421, 19.959], [2.233, 9.126, 22.027], [0.771, 5.145, 20.266], [3.729, 5.341, 20.216], [2.233, 7.653, 23.416], [4.228, 0.112, 20.158], [5.59, 0.578, 16.114], [9.234, 3.88, 22.03], [1.623, 1.113, 17.677], [2.25, 9.308, 19.239], [5.827, 3.917, 19.177], [2.726, 5.703, 16.68], [5.741, 1.154, 21.835], [9.234, 6.408, 21.83], [3.98, 8.801, 23.846], [7.145, 10.346, 20.105], [6.53, 9.39, 16.983], [3.563, 2.544, 19.879], [7.782, 3.729, 18.345], [2.234, 2.406, 23.421], [9.62, 6.168, 19.719], [5.733, 7.654, 23.419], [1.261, 9.07, 16.679], [9.599, 7.216, 17.909], [10.986, 4.992, 22.313], [3.984, 6.359, 23.788], [2.238, 6.403, 21.83], [10.982, 8.803, 23.843], [3.983, 10.24, 22.318], [10.889, 8.921, 18.432], [7.483, 6.362, 23.787], [7.484, 8.804, 23.845], [9.235, 1.16, 21.835], [2.24, 0.855, 19.629], [2.235, 3.873, 22.026], [7.538, 1.173, 15.815], [3.985, 3.553, 23.843], [3.984, 4.991, 22.313], [9.233, 7.658, 23.414], [5.735, 2.408, 23.417], [3.986, 1.111, 23.787], [8.877, 0.833, 19.585], [2.23, 1.153, 21.838], [6.853, 7.807, 18.925], [4.467, 7.818, 19.665], [7.484, 10.246, 22.32], [10.882, 3.132, 17.368], [10.771, 0.053, 20.066], [9.661, 4.692, 18.32], [9.234, 2.407, 23.421], [1.258, 1.208, 12.417], [9.236, 2.105, 18.082], [7.488, 1.113, 23.795], [0.626, 2.709, 15.468], [6.44, 3.417, 16.72], [2.52, 7.351, 19.949], [6.684, 5.39, 14.794], [4.062, 9.848, 17.144], [8.224, 7.448, 15.798], [9.004, 9.716, 18.186], [9.292, 5.788, 16.445], [3.117, 7.915, 13.698], [5.725, 1.067, 18.133], [8.052, 5.75, 12.513], [7.891, 8.307, 17.461], [8.76, 3.017, 13.817], [7.462, 2.759, 15.108], [0.704, 5.249, 16.207], [7.275, 5.669, 17.455], [5.774, 5.101, 16.374], [4.283, 6.951, 15.689], [4.608, 5.727, 17.732], [2.062, 6.835, 18.128], [9.443, 5.751, 14.579], [8.873, 3.879, 16.222], [2.3, 3.909, 19.698], [7.757, 6.639, 14.013], [2.395, -0.048, 16.422], [10.235, 3.886, 14.382], [2.263, 4.074, 17.874]]}, "run_times": ["melt and quench of 2 cells with the learned potential PET-MAD, 64 runs (168 atoms): 2,288 to 5,323 s each on 4 vCPUs (AMD EPYC, Intel Xeon).", "r²SCAN relaxation, 128 runs (168 atoms): 71 to 881 s each on 16 vCPUs (AMD EPYC, Intel Xeon).", "HSE06 single point, 4 runs (168 atoms): 429 to 846 s each on 16 vCPUs (AMD EPYC, Intel Xeon)."]}